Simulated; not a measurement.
{"material": "amorphous Hf₀.₆Zr₀.₄O₂ on SiGe", "family": "amorphous insulators on silicon, germanium and other cubic channels", "design": {"channel": "SiGe", "host": "Hf", "guest": "Zr", "share": 0.4, "nitrogen": 0}, "what": "one periodic stack of amorphous Hf₀.₆Zr₀.₄O₂ and SiGe(001), with two interfaces", "formula": "Hf24Zr16Ge44O96Si44", "method": "A stack is periodic, with two abrupt interfaces on SiGe(001), and has no native oxide, interlayer, hydrogen or fixed charge. The insulator has just enough extra anions to take the electrons of the faces' cut bonds. The channel is an unstrained, ordered cell of eight atoms, and not a random alloy. The insulator was melted and quenched between the faces by the learned potential PET-MAD, with every mass set to 25 u, under restraints that keep the channel whole, its back bonds free of anions, the anions apart and the film unpolarised. Then r²SCAN relaxed it for up to about eight steps at one k-point, with the channel's inner planes held, and lined up the two sides by the potentials at their atoms. The insulator's edges are medians over 6 cells of the glass alone, which PET-MAD quenched and r²SCAN relaxed. They are from PBE0 with 1/ε∞ of exact exchange, in one snapshot of PET-MAD's zero-point and 300 K vibrations. The channel's edges are HSE06's at r²SCAN's lattice, with the valence edge raised as spin–orbit coupling raises r²SCAN's. The code is our DFT code, but for the channel's lattice and spin–orbit shift and the glass's ε∞, which are VASP's.", "check_against_measurements": {"summary": "This method failed its check, against internal photoemission from one group on 12 channels and photoemission from seven groups on silicon. Between channels, a change in the insulator's conduction edge over the channel's valence edge was 0.68 eV off (root mean square), where 0.5 was allowed and predicting no change gives 0.70. A change of insulator was 0.69 eV off for electrons, against 0.64, and 0.87 for holes, against 0.92. Without silica, both were about twice as far off as predicting no change. Against internal photoemission, the conduction edges of insulators other than silica lay 0.5 eV too low on silicon, on average, and 0.5 eV too high on germanium. Barriers for holes were 0.7 eV too high on average, and Al₂O₃'s and HfO₂'s on silicon 0.9 to 2.3 eV too high. Nine of the alloy channels weren't compared, SiGe among them. The channel's gap, which the barrier for electrons subtracts, is unchecked, as are the density, the permittivity and the bonds.", "properties": {}}, "caveats": ["The potential feels no long-range field, and it sets where the ions near the interface end up, and so the interface's dipole. Melting eight pairs again in r²SCAN moved their mean barriers by up to 0.7 eV, and the standard errors leave that out.", "A stack has a gap if r²SCAN gives it over 0.3 eV at its one k-point. The others are averaged in, and the mean is unsound if they are the majority.", "By our own rule, a cell is partly crystallised if its cations' strongest Bragg peak is over half a perfect crystal's. Glassy ones have 0.15 to 0.4 of it, and some lie between.", "The hybrid's gaps of these glasses can miss those of real films by about 2 eV either way. Silica's is 9.9 eV against a measured 8.9 (Afanas'ev and Stesmans, 2000)."], "this_stack": {"electron_barrier_ev": 2.008, "hole_barrier_ev": 2.909, "r2scan_gap_at_one_k_point_ev": 0.563}, "mean_of_all_stacks": {"electron_barrier_ev": 1.803, "hole_barrier_ev": 3.114, "percent_with_a_gap": 90.0}, "partly_crystallised": false, "strongest_bragg_peak_of_the_cations": 0.346, "mean_atom_of_the_channel_faces": {"bonds_to_insulator_anions": 2.0, "bonds_to_insulator_cations": 0.0, "bonds_along_the_face": 0.0, "share_with_under_four_bonds": 0.125}, "largest_force_left_ev_angstrom": 0.435, "quench_ps": 13.8, "structure_from_learned_potential": {"lattice_angstrom": [[11.106, 0.0, 0.0], [0.0, 11.106, 0.0], [0.0, 0.0, 30.617]], "sites_fractional": [["Si", 0.9507, 0.9531, 0.4574], ["Ge", 0.3076, 0.3143, 0.452], ["Si", 0.0344, 0.5176, 0.4558], ["Ge", 0.2433, 0.737, 0.4605], ["Si", 0.5115, 0.0284, 0.4496], ["Ge", 0.7366, 0.2347, 0.4521], ["Si", 0.553, 0.5387, 0.4786], ["Ge", 0.7465, 0.7433, 0.4423], ["Si", 0.1322, 0.3786, 0.4091], ["Ge", 0.3793, 0.1435, 0.4063], ["Si", 0.1157, 0.8727, 0.4141], ["Ge", 0.3911, 0.6151, 0.4133], ["Si", 0.6106, 0.3926, 0.4143], ["Ge", 0.8809, 0.1143, 0.409], ["Si", 0.6102, 0.8778, 0.4058], ["Ge", 0.8909, 0.615, 0.4068], ["Si", 0.0054, 0.2497, 0.3651], ["Ge", 0.2438, 0.0018, 0.3666], ["Si", 0.007, 0.7506, 0.3633], ["Ge", 0.2516, 0.5058, 0.3635], ["Si", 0.5099, 0.26, 0.3626], ["Ge", 0.7445, 0.0002, 0.3624], ["Si", 0.4963, 0.7466, 0.3626], ["Ge", 0.7473, 0.4972, 0.3646], ["Si", 0.1223, 0.125, 0.3174], ["Ge", 0.3778, 0.375, 0.3174], ["Si", 0.1223, 0.625, 0.3174], ["Ge", 0.3778, 0.875, 0.3174], ["Si", 0.6223, 0.125, 0.3174], ["Ge", 0.8778, 0.375, 0.3174], ["Si", 0.6223, 0.625, 0.3174], ["Ge", 0.8778, 0.875, 0.3174], ["Si", 0.0027, 0.0, 0.2721], ["Ge", 0.2472, 0.25, 0.2721], ["Si", 0.0027, 0.5, 0.2721], ["Ge", 0.2472, 0.75, 0.2721], ["Si", 0.5027, 0.0, 0.2721], ["Ge", 0.7472, 0.25, 0.2721], ["Si", 0.5027, 0.5, 0.2721], ["Ge", 0.7472, 0.75, 0.2721], ["Si", 0.1223, 0.375, 0.2267], ["Ge", 0.3778, 0.125, 0.2267], ["Si", 0.1223, 0.875, 0.2267], ["Ge", 0.3778, 0.625, 0.2267], ["Si", 0.6223, 0.375, 0.2267], ["Ge", 0.8778, 0.125, 0.2267], ["Si", 0.6223, 0.875, 0.2267], ["Ge", 0.8778, 0.625, 0.2267], ["Si", 0.0027, 0.25, 0.1814], ["Ge", 0.2472, 0.0, 0.1814], ["Si", 0.0027, 0.75, 0.1814], ["Ge", 0.2472, 0.5, 0.1814], ["Si", 0.5027, 0.25, 0.1814], ["Ge", 0.7472, 0.0, 0.1814], ["Si", 0.5027, 0.75, 0.1814], ["Ge", 0.7472, 0.5, 0.1814], ["Si", 0.1223, 0.125, 0.136], ["Ge", 0.3778, 0.375, 0.136], ["Si", 0.1223, 0.625, 0.136], ["Ge", 0.3778, 0.875, 0.136], ["Si", 0.6223, 0.125, 0.136], ["Ge", 0.8778, 0.375, 0.136], ["Si", 0.6223, 0.625, 0.136], ["Ge", 0.8778, 0.875, 0.136], ["Si", 0.0079, 0.9935, 0.0915], ["Ge", 0.2488, 0.2454, 0.0876], ["Si", 0.9973, 0.5054, 0.0894], ["Ge", 0.2516, 0.7451, 0.0916], ["Si", 0.4971, 0.004, 0.0896], ["Ge", 0.7504, 0.251, 0.0904], ["Si", 0.5049, 0.4983, 0.0898], ["Ge", 0.744, 0.7483, 0.0854], ["Si", 0.1156, 0.3746, 0.0464], ["Ge", 0.3719, 0.1143, 0.0381], ["Si", 0.1315, 0.872, 0.0469], ["Ge", 0.3822, 0.6236, 0.0448], ["Si", 0.6198, 0.3686, 0.0448], ["Ge", 0.8753, 0.1096, 0.0469], ["Si", 0.6019, 0.8735, 0.0423], ["Ge", 0.878, 0.625, 0.0367], ["Si", 0.003, 0.2903, 0.9891], ["Ge", 0.2435, 0.9797, 0.9894], ["Si", 0.0368, 0.7355, 0.998], ["Ge", 0.233, 0.512, 0.0025], ["Si", 0.5198, 0.2315, 0.9972], ["Ge", 0.7215, 0.0127, 0.0014], ["Si", 0.4606, 0.7706, 0.9955], ["Ge", 0.7603, 0.4643, 0.9945], ["O", 0.7741, 0.9738, 0.8262], ["O", 0.5356, 0.0949, 0.7548], ["O", 0.3719, 0.9562, 0.6839], ["Hf", 0.6247, 0.9675, 0.7864], ["Zr", 0.5067, 0.1763, 0.6373], ["O", 0.6214, 0.9425, 0.9216], ["O", 0.607, 0.2192, 0.574], ["O", 0.9843, 0.1424, 0.9974], ["O", 0.7933, 0.7501, 0.773], ["O", 0.7418, 0.1869, 0.8945], ["O", 0.9764, 0.0393, 0.6359], ["Hf", 0.0207, 0.3268, 0.6342], ["O", 0.4153, 0.8202, 0.5922], ["O", 0.199, 0.0278, 0.5566], ["Zr", 0.6286, 0.8435, 0.6095], ["Zr", 0.2364, 0.2118, 0.5648], ["Zr", 0.3356, 0.9911, 0.8593], ["O", 0.2141, 0.3265, 0.6154], ["Zr", 0.7994, 0.1003, 0.645], ["O", 0.392, 0.1127, 0.5854], ["O", 0.4182, 0.5776, 0.8893], ["O", 0.3932, 0.4761, 0.6986], ["O", 0.5538, 0.3438, 0.8653], ["O", 0.5798, 0.4225, 0.5095], ["Zr", 0.1361, 0.6099, 0.6192], ["O", 0.2745, 0.2714, 0.5074], ["Hf", 0.9096, 0.349, 0.5452], ["O", 0.3712, 0.9258, 0.7891], ["O", 0.1235, 0.4889, 0.6685], ["O", 0.8631, 0.2529, 0.6108], ["Zr", 0.8699, 0.1113, 0.8444], ["O", 0.7888, 0.8779, 0.6552], ["O", 0.0186, 0.8475, 0.5902], ["O", 0.9477, 0.7654, 0.7155], ["Zr", 0.0096, 0.0074, 0.5684], ["Hf", 0.7675, 0.6663, 0.8295], ["O", 0.773, 0.4567, 0.5664], ["Zr", 0.222, 0.2872, 0.8051], ["O", 0.2593, 0.1328, 0.8339], ["O", 0.4994, 0.582, 0.7783], ["O", 0.8146, 0.2777, 0.8221], ["Hf", 0.6776, 0.0885, 0.5405], ["O", 0.4206, 0.805, 0.8674], ["O", 0.7787, 0.6207, 0.6893], ["Zr", 0.5694, 0.1031, 0.9026], ["O", 0.0733, 0.3153, 0.9449], ["O", 0.9935, 0.4704, 0.59], ["Zr", 0.7178, 0.7825, 0.7118], ["O", 0.9616, 0.0647, 0.7887], ["O", 0.7106, 0.4586, 0.9396], ["O", 0.5502, 0.7314, 0.6603], ["O", 0.8994, 0.4381, 0.666], ["O", 0.2199, 0.1427, 0.7515], ["O", 0.1166, 0.4464, 0.8281], ["O", 0.6286, 0.1062, 0.472], ["Hf", 0.4426, 0.7544, 0.7953], ["O", 0.048, 0.2278, 0.5649], ["O", 0.9906, 0.0133, 0.5022], ["O", 0.8295, 0.9767, 0.962], ["Hf", 0.1036, 0.659, 0.8183], ["Hf", 0.3676, 0.658, 0.5581], ["O", 0.2626, 0.3442, 0.8763], ["Zr", 0.9991, 0.9912, 0.9469], ["O", 0.1678, 0.7786, 0.6551], ["Hf", 0.5579, 0.4235, 0.7997], ["O", 0.3781, 0.3926, 0.7977], ["O", 0.8675, 0.3424, 0.9902], ["O", 0.815, 0.0342, 0.5741], ["Hf", 0.9713, 0.5789, 0.7094], ["O", 0.5334, 0.0365, 0.8437], ["Hf", 0.9257, 0.8945, 0.767], ["O", 0.126, 0.6234, 0.4714], ["O", 0.6373, 0.37, 0.7468], ["O", 0.7535, 0.7137, 0.8905], ["O", 0.2204, 0.3817, 0.7418], ["O", 0.708, 0.4964, 0.8322], ["O", 0.6652, 0.2273, 0.6664], ["O", 0.0373, 0.8178, 0.8091], ["Hf", 0.3069, 0.5381, 0.7563], ["O", 0.0118, 0.812, 0.954], ["O", 0.9676, 0.6631, 0.6422], ["O", 0.333, 0.6231, 0.6313], ["Hf", 0.3712, 0.0525, 0.7381], ["Zr", 0.3465, 0.7858, 0.6711], ["Hf", 0.5935, 0.7858, 0.8974], ["Zr", 0.2939, 0.7202, 0.9069], ["O", 0.147, 0.6229, 0.8859], ["O", 0.6623, 0.6378, 0.476], ["O", 0.4366, 0.6005, 0.5013], ["O", 0.621, 0.1309, 0.979], ["O", 0.6074, 0.7776, 0.8276], ["O", 0.7602, 0.9555, 0.7384], ["O", 0.9304, 0.4068, 0.88], ["Hf", 0.8176, 0.5687, 0.6209], ["O", 0.4211, 0.9966, 0.4888], ["O", 0.989, 0.062, 0.8902], ["O", 0.1101, 0.2404, 0.6819], ["O", 0.9329, 0.5937, 0.8224], ["O", 0.8739, 0.2046, 0.7016], ["O", 0.3959, 0.0744, 0.9125], ["Hf", 0.0379, 0.1477, 0.734], ["O", 0.842, 0.8578, 0.4687], ["O", 0.5778, 0.9408, 0.5511], ["O", 0.4805, 0.2967, 0.9521], ["O", 0.2069, 0.5921, 0.5608], ["Hf", 0.9381, 0.4077, 0.8084], ["Hf", 0.2715, 0.3389, 0.6813], ["Zr", 0.1164, 0.4389, 0.8973], ["O", 0.2953, 0.7947, 0.5146], ["O", 0.5633, 0.8274, 0.7474], ["Hf", 0.3711, 0.9532, 0.5487], ["O", 0.9703, 0.4389, 0.4939], ["O", 0.2879, 0.6577, 0.8099], ["O", 0.7901, 0.2372, 0.5091], ["Hf", 0.4106, 0.408, 0.904], ["O", 0.6223, 0.0257, 0.6314], ["O", 0.7323, 0.7088, 0.5935], ["Hf", 0.4974, 0.542, 0.6505], ["Zr", 0.7465, 0.3663, 0.8849], ["O", 0.1142, 0.5965, 0.754], ["O", 0.883, 0.4537, 0.7473], ["O", 0.6671, 0.4665, 0.6428], ["Hf", 0.9923, 0.8592, 0.6583], ["O", 0.1333, 0.6315, 0.9828], ["O", 0.2174, 0.8737, 0.8899], ["O", 0.4685, 0.3582, 0.6234], ["O", 0.3391, 0.8354, 0.9729], ["O", 0.0419, 0.2732, 0.7848], ["Hf", 0.7598, 0.3547, 0.7006], ["O", 0.385, 0.1982, 0.6864], ["O", 0.5235, 0.7123, 0.9529], ["Hf", 0.602, 0.4028, 0.5738], ["O", 0.0265, 0.9717, 0.7152], ["O", 0.3488, 0.708, 0.7285], ["O", 0.2706, 0.4733, 0.9475], ["O", 0.5124, 0.5619, 0.5835]]}, "structure_after_r2scan": {"lattice_angstrom": [[11.106, 0.0, 0.0], [0.0, 11.106, 0.0], [0.0, 0.0, 30.617]], "sites_fractional": [["Si", 0.9517, 0.9589, 0.4568], ["Ge", 0.3106, 0.3326, 0.4538], ["Si", 0.0267, 0.5199, 0.4536], ["Ge", 0.2309, 0.7377, 0.4607], ["Si", 0.5106, 0.0317, 0.4487], ["Ge", 0.7369, 0.237, 0.4524], ["Si", 0.5751, 0.5339, 0.4803], ["Ge", 0.7497, 0.7484, 0.444], ["Si", 0.1261, 0.3742, 0.4111], ["Ge", 0.3774, 0.1533, 0.4086], ["Si", 0.1162, 0.8778, 0.4128], ["Ge", 0.3647, 0.6191, 0.4113], ["Si", 0.6175, 0.3994, 0.4149], ["Ge", 0.8772, 0.1164, 0.4082], ["Si", 0.6082, 0.8755, 0.4075], ["Ge", 0.8882, 0.6223, 0.4059], ["Si", 0.0037, 0.2495, 0.3645], ["Ge", 0.2494, 0.0065, 0.3667], ["Si", 0.0084, 0.7526, 0.3627], ["Ge", 0.242, 0.4964, 0.3625], ["Si", 0.5104, 0.2624, 0.3633], ["Ge", 0.7419, 0.9972, 0.3625], ["Si", 0.4955, 0.7428, 0.364], ["Ge", 0.7497, 0.4996, 0.3635], ["Si", 0.1223, 0.125, 0.3174], ["Ge", 0.3778, 0.375, 0.3174], ["Si", 0.1223, 0.625, 0.3174], ["Ge", 0.3778, 0.875, 0.3174], ["Si", 0.6223, 0.125, 0.3174], ["Ge", 0.8778, 0.375, 0.3174], ["Si", 0.6223, 0.625, 0.3174], ["Ge", 0.8778, 0.875, 0.3174], ["Si", 0.0027, 0.0, 0.2721], ["Ge", 0.2472, 0.25, 0.2721], ["Si", 0.0027, 0.5, 0.2721], ["Ge", 0.2472, 0.75, 0.2721], ["Si", 0.5027, 0.0, 0.2721], ["Ge", 0.7472, 0.25, 0.2721], ["Si", 0.5027, 0.5, 0.2721], ["Ge", 0.7472, 0.75, 0.2721], ["Si", 0.1223, 0.375, 0.2267], ["Ge", 0.3778, 0.125, 0.2267], ["Si", 0.1223, 0.875, 0.2267], ["Ge", 0.3778, 0.625, 0.2267], ["Si", 0.6223, 0.375, 0.2267], ["Ge", 0.8778, 0.125, 0.2267], ["Si", 0.6223, 0.875, 0.2267], ["Ge", 0.8778, 0.625, 0.2267], ["Si", 0.0027, 0.25, 0.1814], ["Ge", 0.2472, 0.0, 0.1814], ["Si", 0.0027, 0.75, 0.1814], ["Ge", 0.2472, 0.5, 0.1814], ["Si", 0.5027, 0.25, 0.1814], ["Ge", 0.7472, 0.0, 0.1814], ["Si", 0.5027, 0.75, 0.1814], ["Ge", 0.7472, 0.5, 0.1814], ["Si", 0.1223, 0.125, 0.136], ["Ge", 0.3778, 0.375, 0.136], ["Si", 0.1223, 0.625, 0.136], ["Ge", 0.3778, 0.875, 0.136], ["Si", 0.6223, 0.125, 0.136], ["Ge", 0.8778, 0.375, 0.136], ["Si", 0.6223, 0.625, 0.136], ["Ge", 0.8778, 0.875, 0.136], ["Si", 0.008, 0.9945, 0.0916], ["Ge", 0.2483, 0.2478, 0.0881], ["Si", 0.9958, 0.5072, 0.0892], ["Ge", 0.2528, 0.7431, 0.093], ["Si", 0.4987, 0.0055, 0.0904], ["Ge", 0.752, 0.2508, 0.0904], ["Si", 0.5054, 0.4959, 0.0907], ["Ge", 0.7451, 0.7497, 0.0862], ["Si", 0.1163, 0.3779, 0.0466], ["Ge", 0.3772, 0.1198, 0.0398], ["Si", 0.1337, 0.8704, 0.0492], ["Ge", 0.3818, 0.6206, 0.0464], ["Si", 0.621, 0.368, 0.0452], ["Ge", 0.874, 0.1076, 0.0465], ["Si", 0.6075, 0.8786, 0.0437], ["Ge", 0.8768, 0.6287, 0.0361], ["Si", 0.0037, 0.293, 0.99], ["Ge", 0.2481, 0.9818, 0.9953], ["Si", 0.0363, 0.7428, 0.9994], ["Ge", 0.2296, 0.518, 0.0028], ["Si", 0.5213, 0.2341, 0.9968], ["Ge", 0.721, 0.0184, 0.9994], ["Si", 0.4752, 0.7625, 0.0006], ["Ge", 0.7612, 0.4647, 0.9962], ["O", 0.7495, 0.0242, 0.8339], ["O", 0.5274, 0.1002, 0.7557], ["O", 0.3658, 0.9552, 0.6871], ["Hf", 0.6448, 0.988, 0.7783], ["Zr", 0.5076, 0.1738, 0.6378], ["O", 0.6063, 0.8973, 0.9205], ["O", 0.6128, 0.2131, 0.5744], ["O", 0.9867, 0.1433, 0.9977], ["O", 0.7952, 0.7797, 0.7805], ["O", 0.7431, 0.1957, 0.8936], ["O", 0.9765, 0.0375, 0.6365], ["Hf", 0.0228, 0.3252, 0.6322], ["O", 0.4132, 0.8158, 0.5898], ["O", 0.201, 0.0285, 0.5567], ["Zr", 0.6331, 0.8441, 0.6101], ["Zr", 0.2419, 0.2113, 0.5653], ["Zr", 0.3496, 0.9948, 0.8562], ["O", 0.2178, 0.3083, 0.6204], ["Zr", 0.7995, 0.101, 0.6471], ["O", 0.3952, 0.1087, 0.5857], ["O", 0.4285, 0.6009, 0.9072], ["O", 0.3825, 0.4608, 0.6948], ["O", 0.5543, 0.3925, 0.8657], ["O", 0.5947, 0.4183, 0.5118], ["Zr", 0.1393, 0.6031, 0.6159], ["O", 0.285, 0.2834, 0.51], ["Hf", 0.9154, 0.3511, 0.5442], ["O", 0.3462, 0.9179, 0.7875], ["O", 0.1243, 0.4879, 0.6674], ["O", 0.8658, 0.2486, 0.6112], ["Zr", 0.8874, 0.1377, 0.8414], ["O", 0.7906, 0.8667, 0.6537], ["O", 0.0162, 0.851, 0.5883], ["O", 0.9468, 0.7606, 0.7136], ["Zr", 0.0089, 0.0128, 0.5681], ["Hf", 0.7754, 0.6704, 0.8333], ["O", 0.7825, 0.4549, 0.5698], ["Zr", 0.2289, 0.2993, 0.8058], ["O", 0.2867, 0.1391, 0.8259], ["O", 0.4983, 0.5934, 0.7687], ["O", 0.8076, 0.2881, 0.8203], ["Hf", 0.6824, 0.0874, 0.5393], ["O", 0.4079, 0.7997, 0.8687], ["O", 0.7808, 0.6185, 0.6917], ["Zr", 0.6184, 0.0462, 0.8883], ["O", 0.0686, 0.3197, 0.9447], ["O", 0.012, 0.4638, 0.5869], ["Zr", 0.7229, 0.7821, 0.7122], ["O", 0.9472, 0.0513, 0.7877], ["O", 0.7159, 0.4598, 0.9408], ["O", 0.5521, 0.7344, 0.6592], ["O", 0.8987, 0.4372, 0.6631], ["O", 0.2162, 0.1589, 0.7465], ["O", 0.1168, 0.4525, 0.8279], ["O", 0.6285, 0.1085, 0.4713], ["Hf", 0.4488, 0.762, 0.7991], ["O", 0.0512, 0.2264, 0.5643], ["O", 0.992, 0.0193, 0.5016], ["O", 0.8159, 0.9977, 0.9535], ["Hf", 0.1152, 0.6571, 0.8164], ["Hf", 0.3741, 0.6526, 0.5543], ["O", 0.2703, 0.3578, 0.8756], ["Zr", 0.9929, 0.0049, 0.9456], ["O", 0.1662, 0.777, 0.6505], ["Hf", 0.5625, 0.4489, 0.7972], ["O", 0.387, 0.3991, 0.7942], ["O", 0.8674, 0.3411, 0.9938], ["O", 0.8141, 0.03, 0.5747], ["Hf", 0.9808, 0.5731, 0.7067], ["O", 0.5353, 0.9649, 0.834], ["Hf", 0.9474, 0.8829, 0.7645], ["O", 0.116, 0.6256, 0.4718], ["O", 0.6425, 0.3804, 0.7464], ["O", 0.7552, 0.6998, 0.8949], ["O", 0.2095, 0.3886, 0.7454], ["O", 0.7322, 0.4973, 0.8263], ["O", 0.6666, 0.2319, 0.6653], ["O", 0.059, 0.8211, 0.8084], ["Hf", 0.312, 0.5446, 0.7512], ["O", 0.0108, 0.8268, 0.957], ["O", 0.9691, 0.6599, 0.6396], ["O", 0.3328, 0.62, 0.6278], ["Hf", 0.361, 0.0505, 0.7413], ["Zr", 0.3459, 0.7909, 0.6653], ["Hf", 0.5792, 0.7289, 0.904], ["Zr", 0.28, 0.7434, 0.9117], ["O", 0.1518, 0.6313, 0.8849], ["O", 0.68, 0.6382, 0.4799], ["O", 0.4504, 0.5977, 0.4958], ["O", 0.6196, 0.1343, 0.9781], ["O", 0.5929, 0.7006, 0.8348], ["O", 0.7735, 0.9592, 0.7318], ["O", 0.9308, 0.41, 0.8793], ["Hf", 0.8123, 0.5745, 0.6222], ["O", 0.4235, 0.9971, 0.4887], ["O", 0.9956, 0.077, 0.8895], ["O", 0.0899, 0.2454, 0.6852], ["O", 0.9415, 0.602, 0.82], ["O", 0.8654, 0.2003, 0.7051], ["O", 0.4503, 0.0952, 0.8966], ["Hf", 0.0299, 0.1472, 0.7368], ["O", 0.8443, 0.8637, 0.4698], ["O", 0.5782, 0.9448, 0.5529], ["O", 0.471, 0.3194, 0.9583], ["O", 0.2153, 0.5859, 0.5574], ["Hf", 0.9349, 0.4166, 0.8086], ["Hf", 0.2606, 0.3175, 0.688], ["Zr", 0.1175, 0.4442, 0.8975], ["O", 0.2961, 0.7902, 0.512], ["O", 0.5736, 0.8347, 0.7525], ["Hf", 0.3732, 0.9532, 0.5484], ["O", 0.9601, 0.4438, 0.492], ["O", 0.298, 0.6555, 0.8065], ["O", 0.7937, 0.2365, 0.5087], ["Hf", 0.4143, 0.4213, 0.9086], ["O", 0.6245, 0.0227, 0.6363], ["O", 0.7311, 0.7083, 0.5912], ["Hf", 0.4875, 0.5354, 0.6489], ["Zr", 0.7421, 0.3723, 0.8843], ["O", 0.1178, 0.6026, 0.7515], ["O", 0.8972, 0.4481, 0.7449], ["O", 0.6636, 0.4723, 0.6436], ["Hf", 0.994, 0.8572, 0.6556], ["O", 0.1366, 0.6439, 0.9825], ["O", 0.2243, 0.9052, 0.8961], ["O", 0.4745, 0.3534, 0.6216], ["O", 0.3584, 0.8242, 0.9733], ["O", 0.0357, 0.2573, 0.7958], ["Hf", 0.7609, 0.357, 0.7], ["O", 0.3892, 0.1927, 0.6872], ["O", 0.5668, 0.6917, 0.9695], ["Hf", 0.6105, 0.3974, 0.5759], ["O", 0.0381, 0.9723, 0.7148], ["O", 0.3446, 0.7031, 0.719], ["O", 0.2597, 0.4738, 0.9479], ["O", 0.5113, 0.5532, 0.5816]]}, "definitions": "The barrier for holes is the channel's valence edge less the insulator's, and that for electrons is the insulator's conduction edge less the channel's. By our own rule, the glass's valence edge passes over one filled level for every 20 anions, which in oxides usually puts it 0.2 to 0.7 eV under the highest, and with nitrogen can put it further. Its conduction edge passes over up to as many empty levels that are spread over fewer than ten atoms.", "run_times": ["r²SCAN and HSE06 on the channel's crystal in our DFT code (8 atoms): 40 s on 16 vCPUs (AMD EPYC).", "melt, quench and vibrations of the glass with PET-MAD, 6 runs (99 atoms): 1,323 to 3,395 s each on 4 vCPUs (AMD EPYC, Intel Xeon).", "r²SCAN relaxation of the glass in our DFT code, 6 runs (99 atoms): 97 to 280 s each on 16 vCPUs (AMD EPYC, Intel Xeon).", "levels of the glass in our DFT code, once with HSE06 and twice with dielectric-dependent PBE0, 6 runs (99 atoms): 339 to 911 s each on 16 vCPUs (AMD EPYC, Intel Xeon).", "melt and quench of the insulator on the channel with PET-MAD, 10 runs (224 atoms): 705 to 1,333 s each on 16 vCPUs (AMD EPYC, Intel Xeon).", "r²SCAN relaxation of the stack in our DFT code, 10 runs (224 atoms): 188 to 501 s each on 16 vCPUs (AMD EPYC, Intel Xeon)."]}